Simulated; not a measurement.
{"formula": "K2TiAt6", "space_group": "Fm-3m", "property": "refractive index and optical absorption", "method": {"name": "r²SCAN with spin–orbit coupling, by independent particles, with the shift that would give HSE06's gap without the coupling, and without excitons, local fields or phonons", "program": "dft", "known_error": "In our tests it missed 15 measured gaps of compounds of Tl, Pb or Bi by 0.4 eV on average, mostly too low, and eight refractive indices were 4% too high."}, "notes": ["Each transition is smeared by 0.1 eV, which limits how well an onset is placed.", "The onsets share the error of HSE06's gap. We have no test on such crystals, and in our tests on other compounds of early transition metals HSE06 was usually wider than the measured gap, mostly an edge of absorption, by 0.4 to 1.0 eV.", "The remaining notes are on the crystal's structure and ground state.", "Nearly all the compounds of At from which the hull is built are copies of like elements' compounds, so a missing competing phase is likelier than usual.", "Spin–orbit coupling, left out unless a result names it, is strong in At. In our r²SCAN tests it raised four astatides' formation energies by 0.2 eV per At atom, lowered KAtF₄'s by as much, and narrowed the astatides' gaps by up to 0.9 eV.", "The ground state's two gaps alone don't show whether spin–orbit coupling has inverted the bands.", "With spin–orbit coupling a gap in r²SCAN+rVV10 is usually too narrow, unless the bands are inverted, so it needn't be nearer the real one than the gap without."], "caution": "Some of these results are doubtful; see the notes after them.", "structure": {"cell": {"a": 11.522}, "sites": [["K", "8c", 0.25, 0.25, 0.25], ["Ti", "4a", 0, 0, 0], ["At", "24e", 0.2472, 0, 0]], "relaxed_in": "r²SCAN+rVV10", "starting_structure": "a guess, made by putting other elements into another crystal's structure, with its cell estimated from like compounds, by learned potentials and a fit to DFT's volumes"}, "values": {"refractive_index_at_long_wavelengths": 2.84, "electronic_permittivity": 8.05, "refractive_index_at_589_nm": 2.13, "abbe_number": null, "onset_of_direct_absorption_at_1_per_μm_eV": 1.17, "onset_above_band_gap_eV": 0.05, "onset_of_direct_absorption_at_10_per_μm_eV": 1.3, "direct_absorption_at_589_nm_per_μm": 16, "efficiency_of_an_ideal_solar_cell_0.5_μm_thick_by_direct_absorption_percent": 31.5}, "ground_state": {"method": "r²SCAN+rVV10", "program": "dft", "energy_above_hull_meV_per_atom": 31, "magnetic_order": "none"}, "notes_on_the_results": {"notes": ["Every transition is moved up by 0.69 eV, which without the coupling would make the least direct gap 1.38 eV, as in HSE06. The coupling narrows r²SCAN's least direct gap by 0.21 eV, to 0.48 eV, which the shift makes 1.17 eV. It narrows r²SCAN's band gap by 0.24 eV, and the same change turns the 1.36 eV in HSE06 into 1.12 eV.", "The absorption at 589 nm is rough: near that height above the edge, a sum on this k-mesh without the coupling is up to 20% off the converged absorption. The absorption that is given below without the coupling is the converged one.", "Up to 8 eV, the mean ε₂, smoothed by 0.1 eV, has 5 peaks, of which the lowest in energy and the most prominent are 11 at 1.5 eV, 5.2 at 3.3 eV, 3.0 at 5.0 eV and 5.8 at 6.9 eV.", "Light of 589 nm lies above the direct gap, so the index there is the real part of a complex one, which we haven't tested and which can change fast with the wavelength. The index rises by 0.1956 from 656 to 486 nm, for an Abbe number of 5.8, which doesn't count, since the crystal absorbs at or near those wavelengths.", "Sunlight (AM1.5G) offers 43.8 mA/cm² above the band gap of 1.12 eV, of which a film 500 nm thick on a mirror, with no reflection at its front, absorbs 41.4. With only the radiative loss of a perfect absorber with that gap, a film's efficiency would be 31.5%. That is as uncertain as the absorption near the edge.", "Without the coupling, by the same functional and shift, absorption would reach 1 per μm at 1.45 eV, which is 0.09 eV above its band gap of 1.36 eV; at 589 nm the absorption would be 52 per μm and the index 2.07; a film's efficiency would be 30.5%.", "The shift exceeds the unshifted direct gap with the coupling, so the strength of the absorption near the edge is uncertain.", "HSE06's own gap with the coupling is 0.97 eV, where this spectrum takes 1.12.", "The remaining notes are on the crystal's structure and ground state.", "At its size, the gap in r²SCAN+rVV10 is typically 20 to 40% too narrow, by our tests, and can be under half the real one."]}, "run_times": {"this_property": ["r²SCAN single point, 2 runs (9 atoms): 11 s (3×3×3 k-mesh) and 22 s (5×5×5 k-mesh) on 4 vCPUs (Intel Xeon).", "r²SCAN single point with band energies, 2 runs (9 atoms, 4×4×4 k-mesh): 17 s (bands at 11 k-points) and 45 s (bands at 33 k-points) on 4 vCPUs (Intel Xeon).", "HSE06 single point (9 atoms, 4×4×4 k-mesh): 68 s on 16 vCPUs (Intel Xeon).", "r²SCAN+SOC single point with band energies (9 atoms, 4×4×4 k-mesh, with a search for the band edges over many further k-points): 3.3 min on 16 vCPUs (Intel Xeon).", "r²SCAN+SOC ground state and band symmetries (9 atoms, 4×4×4 k-mesh): 2.0 min on 16 vCPUs (Intel Xeon).", "r²SCAN+SOC single point with independent-particle optics (9 atoms, 5×5×5 k-mesh, 20×20×20 k-mesh for the optics, 138 empty bands): 19 min on 32 vCPUs (AMD EPYC).", "r²SCAN single point with independent-particle optics (9 atoms, 5×5×5 k-mesh, 20×20×20 k-mesh for the optics, 69 empty bands): 12 min on 16 vCPUs (Intel Xeon).", "r²SCAN single point with independent-particle optics (9 atoms, 5×5×5 k-mesh, 69 empty bands, k·p interpolation between the k-points): 2.5 min on 4 vCPUs (AMD EPYC).", "Together these used 16 vCPU-hours."]}}